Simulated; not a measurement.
{"material": "amorphous Y₀.₈Al₀.₂O₁.₅ on SiGe", "family": "amorphous insulators on silicon, germanium and other cubic channels", "design": {"channel": "SiGe", "host": "Y", "guest": "Al", "share": 0.2, "nitrogen": 0}, "what": "band alignment of amorphous Y₀.₈Al₀.₂O₁.₅ and SiGe(001), as the mean of 10 stacks", "method": "A stack is periodic, with two abrupt interfaces on SiGe(001), and has no native oxide, interlayer, hydrogen or fixed charge. The insulator has just enough extra anions to take the electrons of the faces' cut bonds. The channel is an unstrained, ordered cell of eight atoms, and not a random alloy. The insulator was melted and quenched between the faces by the learned potential PET-MAD, with every mass set to 25 u, under restraints that keep the channel whole, its back bonds free of anions, the anions apart and the film unpolarised. Then r²SCAN relaxed it for up to about eight steps at one k-point, with the channel's inner planes held, and lined up the two sides by the potentials at their atoms. The insulator's edges are medians over 6 cells of the glass alone, which PET-MAD quenched and r²SCAN relaxed. They are from PBE0 with 1/ε∞ of exact exchange, in one snapshot of PET-MAD's zero-point and 300 K vibrations. The channel's edges are HSE06's at r²SCAN's lattice, with the valence edge raised as spin–orbit coupling raises r²SCAN's. The code is our DFT code, but for the channel's lattice and spin–orbit shift and the glass's ε∞, which are VASP's. The optical permittivity is from r²SCAN in VASP.", "check_against_measurements": {"summary": "This method failed its check, against internal photoemission from one group on 12 channels and photoemission from seven groups on silicon. Between channels, a change in the insulator's conduction edge over the channel's valence edge was 0.68 eV off (root mean square), where 0.5 was allowed and predicting no change gives 0.70. A change of insulator was 0.69 eV off for electrons, against 0.64, and 0.87 for holes, against 0.92. Without silica, both were about twice as far off as predicting no change. Against internal photoemission, the conduction edges of insulators other than silica lay 0.5 eV too low on silicon, on average, and 0.5 eV too high on germanium. Barriers for holes were 0.7 eV too high on average, and Al₂O₃'s and HfO₂'s on silicon 0.9 to 2.3 eV too high. Nine of the alloy channels weren't compared, SiGe among them. The channel's gap, which the barrier for electrons subtracts, is unchecked, as are the density, the permittivity and the bonds.", "properties": {}}, "caveats": ["The potential feels no long-range field, and it sets where the ions near the interface end up, and so the interface's dipole. Melting eight pairs again in r²SCAN moved their mean barriers by up to 0.7 eV, and the standard errors leave that out.", "A stack has a gap if r²SCAN gives it over 0.3 eV at its one k-point. The others are averaged in, and the mean is unsound if they are the majority.", "By our own rule, a cell is partly crystallised if its cations' strongest Bragg peak is over half a perfect crystal's. Glassy ones have 0.15 to 0.4 of it, and some lie between.", "The hybrid's gaps of these glasses can miss those of real films by about 2 eV either way. Silica's is 9.9 eV against a measured 8.9 (Afanas'ev and Stesmans, 2000)."], "percent_of_stacks_with_a_gap": 80.0, "channel_gap_ev": 0.881, "values": {"electron_barrier_ev": 2.325, "hole_barrier_ev": 2.889, "insulator_gap_ev": 6.095, "density_g_cm3": 4.629, "optical_permittivity": 3.567}, "standard_errors_of_sampling": {"electron_barrier_ev": 0.124, "hole_barrier_ev": 0.104, "insulator_gap_ev": 0.096, "density_g_cm3": 0.046, "optical_permittivity": 0.025}, "standard_deviation_between_stacks_ev": 0.316, "with_the_glass_edges_from": {"r2scan": {"electron_barrier_ev": 1.726, "hole_barrier_ev": 1.675}, "hse06": {"electron_barrier_ev": 1.967, "hole_barrier_ev": 2.414}, "dielectric_dependent_pbe0_at_rest": {"electron_barrier_ev": 2.402, "hole_barrier_ev": 2.99}}, "partly_crystallised_but_counted_with_the_rest": {"stacks": "0 of 10", "cells_of_the_glass": "0 of 6"}, "definitions": "The barrier for holes is the channel's valence edge less the insulator's, and that for electrons is the insulator's conduction edge less the channel's. By our own rule, the glass's valence edge passes over one filled level for every 20 anions, which in oxides usually puts it 0.2 to 0.7 eV under the highest, and with nitrogen can put it further. Its conduction edge passes over up to as many empty levels that are spread over fewer than ten atoms.", "run_times": ["r²SCAN and HSE06 on the channel's crystal in our DFT code (8 atoms): 40 s on 16 vCPUs (AMD EPYC).", "melt, quench and vibrations of the glass with PET-MAD, 6 runs (100 atoms): 1,628 to 1,835 s each on 4 vCPUs (AMD EPYC, Intel Xeon).", "r²SCAN relaxation of the glass in our DFT code, 6 runs (100 atoms): 88 to 340 s each on 16 vCPUs (AMD EPYC, Intel Xeon).", "levels of the glass in our DFT code, once with HSE06 and twice with dielectric-dependent PBE0, 6 runs (100 atoms): 212 to 380 s each on 16 vCPUs (AMD EPYC, Intel Xeon).", "melt and quench of the insulator on the channel with PET-MAD, 10 runs (229 atoms): 735 to 2,636 s each on 16 vCPUs (AMD EPYC, Intel Xeon).", "r²SCAN relaxation of the stack in our DFT code, 10 runs (229 atoms): 164 to 574 s each on 16 vCPUs (AMD EPYC, Intel Xeon)."]}